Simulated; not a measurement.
{"formula": "YbMn(PO4)2", "space_group": "P-1", "property": "band gap", "method": {"name": "HSE06, without phonons or spin–orbit coupling", "program": "dft", "known_error": "In our tests on 44 magnetic insulators of 3d metals, HSE06 missed the measured gap, mostly an edge of absorption, by 0.7 eV on average, and was usually too wide."}, "notes": ["Whether the gap is direct is judged in the zone of the magnetic cell, which is twice as large as the crystal's primitive cell and folds its bands.", "HSE06 can hold up moments and open a false gap in a compound that is really a metal, as many with one d electron or a mixed valence are.", "Excitations within a partly filled d shell can absorb light far below this gap.", "Spin–orbit coupling, which is left out, splits a partly filled f shell, and may change this gap markedly.", "The remaining notes are on the crystal's structure and ground state.", "r²SCAN binds trivalent Yb too weakly, by about 0.6 eV for each Yb atom beyond its usual error, and divalent YbCl₂ by 0.4, in our tests against measurement. It also puts Yb's filled 4f levels too high, which narrows the gap of a compound of divalent Yb or closes it.", "r²SCAN+U can choose the wrong magnetic order, or give one to a crystal that really has none.", "With a U, an order of the d orbitals can distort a crystal far more than it really does."], "values": {"band_gap_eV": 3.43, "gap_type": "indirect", "least_direct_gap_eV": 3.48, "band_gap_with_spin_orbit_eV": null, "sizes_of_the_largest_moments_within_atomic_spheres_μB": {"Mn": 3.29, "Yb": 0.98}}, "structure": {"cell": {"a": 4.668, "b": 4.799, "c": 6.854, "alpha": 86.21, "beta": 88.85, "gamma": 68.21}, "sites": [["Yb", "1a", 0, 0, 0], ["Mn", "1b", 0, 0, 0.5], ["P", "2i", 0.3612, 0.3521, 0.2638], ["O", "2i", 0.236, 0.2353, 0.4452], ["O", "2i", 0.2452, 0.6979, 0.2617], ["O", "2i", 0.2754, 0.2638, 0.0708], ["O", "2i", 0.277, 0.7866, 0.7251]], "relaxed_in": "r²SCAN+U (U = 1.7 eV on Mn)", "starting_structure": "a calculated one from the Alexandria database"}, "ground_state": {"method": "r²SCAN+U", "program": "dft", "energy_above_hull_meV_per_atom": 46, "band_gap_eV": 0.53, "band_gap_with_spin_orbit_eV": 0.57, "magnetic_order": "antiferromagnetic"}, "notes_on_the_results": {"notes": ["HSE06 with spin–orbit coupling isn't set up here for magnets. The change that the coupling makes in r²SCAN+U would leave a gap of 3.47 eV, but what it does to this partly filled shell there needn't hold in HSE06.", "The remaining notes are on the crystal's structure and ground state.", "The crystal's relaxation began in space group C2/m with 12 atoms in the primitive cell, and didn't keep that symmetry."]}, "run_times": {"this_property": ["HSE06 single point with band energies, with its SCF unconverged (24 atoms, 30 k-points, bands at 9 k-points, spin-polarised): 1.9 min on 16 vCPUs (Intel Xeon).", "HSE06 single point with band energies (24 atoms, 30 k-points, bands at 9 k-points, spin-polarised): 14 min on 16 vCPUs (Intel Xeon).", "Together these used 4.1 vCPU-hours."]}}